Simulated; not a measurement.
{"formula": "Rb2Ce3S6", "space_group": "C2/m", "property": "orbital make-up of the electronic states", "method": {"name": "r²SCAN+rVV10, with Löwdin's projections of the states", "program": "our DFT code", "known_error": "In our tests on 61 crystals, our DFT code and VASP agreed within 0.05 eV on a centre and 1 point on a share nine times in ten, but another choice of orbitals often changes a share by 10 to 60% of itself, and typically moves a centre by 0.1 eV, or by 0.3 for an early metal's d and 0.7 for a metal's p."}, "notes": ["Our DFT code projects the states on free atoms' orbitals, made orthogonal by Löwdin's method, and our own script averages over energy, so counts and shares are approximate.", "A shell's centre is the mean energy of the middle 80% of its filled states, over all its element's atoms, and its marks are the means around their 10% and 90% points. Its count includes its share of the bonds, so a formally empty shell has one too.", "Energies are from the Fermi level, and states are counted down to −12 eV, or −17 for Rb 4p, Ce 5d and S 3p. A shell may have gaps between its marks, so its centre is a mean and needn't be a level. Weight in a distant band can pull a mark far out, and the centre too.", "Densities of states are of both spins, and are converged to about 5%, except beside narrow peaks and in dips. Those at the Fermi level are averaged over about 0.1 eV, so beside a steep edge they take in its tail.", "The empty d shell of Rb isn't projected on, though those of Ca, Sr and Ba are. So the other atoms' figures take in part of that weight, and can read up to about a fifth higher than they would beside one of those three.", "Most metals' empty p shells aren't projected on, so their neighbours' counts and shares take in part of that weight.", "The d shell of Ce is wide enough to take in part of the neighbours' states, so its weight in the filled states and at the Fermi level can be too high.", "These states are calculated without spin–orbit coupling, which would split Ce 4f and Rb 4p.", "The remaining notes are on the crystal's structure and ground state.", "r²SCAN leaves the 4f electron of trivalent Ce at the Fermi level, which can make an insulator a metal. A partly filled 4f shell has several states in r²SCAN, and a calculation can end in one that is up to 0.1 eV per atom above the lowest.", "r²SCAN+rVV10 can give a metal moments that are too large, or that the real one lacks, and can choose the wrong order."], "caution": "The crystal's structure or ground state is in some doubt; see the notes after the results.", "values": {"filled_shells": {"Rb 4p": {"electrons_per_atom": 6.0, "centre_eV": -11.17, "lower_mark_eV": -11.7, "upper_mark_eV": -11.0}, "Ce 5d": {"electrons_per_atom": 1.9, "centre_eV": null, "lower_mark_eV": null, "upper_mark_eV": -2.3}, "Ce 4f": {"electrons_per_atom": 1.1, "centre_eV": -0.7, "lower_mark_eV": -2.2, "upper_mark_eV": 0.0}, "S 3p": {"electrons_per_atom": 4.7, "centre_eV": -2.49, "lower_mark_eV": -3.4, "upper_mark_eV": -1.7}}, "states_at_the_fermi_level_per_eV_per_atom": 1.26, "mean_states_per_eV_per_atom_in_ranges_from_the_fermi_level": {"−1.5 to 0 eV": 0.12, "−0.3 to 0 eV": 0.61, "0 to 0.3 eV": 0.3, "0 to 1.5 eV": 1.79}, "shares_at_the_fermi_level_percent": {"Ce 4f": 99}, "states_at_the_fermi_level_per_eV_per_atom_of_its_element": {"Ce 5d": 0.011, "Ce 4f": 4.58, "S 3p": 0.005}}, "structure": {"cell": {"a": 7.211, "b": 12.484, "c": 8.042, "beta": 107.3}, "sites": [["Rb", "4g", 0, 0.1672, 0], ["Ce", "2c", 0, 0, 0.5], ["Ce", "4h", 0, 0.3343, 0.5], ["S", "4i", 0.267, 0, 0.309], ["S", "8j", 0.2283, 0.1681, 0.6901]], "relaxed_in": "r²SCAN+rVV10", "starting_structure": "a calculated one from the Alexandria database"}, "ground_state": {"method": "r²SCAN+rVV10", "program": "our DFT code", "energy_above_hull_meV_per_atom": 21, "magnetic_order": "ferromagnetic", "kind_of_order_is_decided_in_this_method": false}, "notes_on_the_results": {"notes": ["Part of Ce 5d lies far down, among the s bands, which pull its lower mark down to −12.2 eV, and can pull its centre too, which comes out at −3.91 eV, so neither is given as a value.", "Within 1.5 eV of the Fermi level the density of states, per eV and atom and averaged over about 0.1 eV, is highest (7.61) at +1.40 eV. Unaveraged, it is under 0.002, as in a gap or a very light band, from about −1.48 to −0.13 eV.", "The remaining notes are on the crystal's structure and ground state.", "The magnetic order is undecided, since the lowest states are too close to rank with confidence."]}, "run_times": {"this_property": ["Our DFT code, r²SCAN+rVV10 single point with density of states (11 atoms, 180 k-points, 1,089-point k-mesh for the density of states, spin-polarised): 3.7 min on 16 vCPUs (Intel Xeon)."]}}